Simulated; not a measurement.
{"defect": "interstitial Zn", "place": "2.7 Å into the amorphous In₃GaZn₂O₈ from interface 2, amorphous In₃GaZn₂O₈ over amorphous HfO₂", "stack": "amorphous HfO₂ on amorphous In₃GaZn₂O₈", "series": ["interstitial Zn in a stack of amorphous HfO₂ on amorphous In₃GaZn₂O₈, by its depth at interface 2, amorphous In₃GaZn₂O₈ over amorphous HfO₂"], "model": "The clean cell has 260 atoms and is 11.0 × 11.0 Å in the plane. It repeats 14 Å of amorphous In₃GaZn₂O₈ and 12 Å of amorphous HfO₂, with no vacuum. The periodic stack has 14 Å of amorphous In₃GaZn₂O₈ and 12 Å of amorphous HfO₂, with two abrupt interfaces and no hydrogen. Both glasses were melted and quenched together, with walls to keep their cations from mixing, on the learned potential NEP89, and then annealed on the learned potential PET-MAD, while a restraint kept the layers from polarising along the normal. This one was chosen from 8 that r²SCAN relaxed, by their energies, gaps, built-in fields and odd coordinations. It was quenched as InGaZnO₄, and In then replaced half of the Ga, evenly in depth and on the sites with more neighbours. r²SCAN aged it by keeping whichever of 812 local disturbances lowered it, and relaxed its atoms and its period at a fixed area. The glass rearranged on that replacement, with atoms moving by up to 2.3 Å, so a site may have other neighbours than in the InGaZnO₄ stack. The disorder of so small a cell leaves a built-in field of about 0.4 V/nm in the amorphous In₃GaZn₂O₈, in r²SCAN. It is one model of many possible local structures.", "method": "Plane-wave PAW DFT in our DFT code, with waves that fade out about a cutoff of 510 eV and end at 561, the one k-point (¼, ¼, ¼) and 0.01 eV of Gaussian smearing. The meta-GGA r²SCAN and the screened hybrid HSE06 each relaxed all the atoms, at a fixed lattice. The learned potential PET-MAD, which knows no charge, relaxed 80 starts near this site and proposed 19 forms. Rough neutral single points, and then the relaxed states' orbitals, suggested which charges could be stable with the Fermi level between about -0.2 and 3.9 eV on HSE06's scale below. No charge past ±4 was tried, nor past ±2 in a cell that differs from the clean one only by an O atom or an added H. r²SCAN relaxed the likeliest forms, and some that were built by rule, with the charge +2, +1 or 0. In each charge that it held, it also relaxed any new form among the lowest two that another learned potential found from those forms and 32 or more distortions. That search had two rounds, whose starts and forms are counted together, repeats included. The second had more and other distortions, and handed up to twice as many forms to r²SCAN. HSE06 relaxed the lowest of them and further starts, with the charge +2 or +1. Each charge's lowest state was then solved again, in every functional, with a free spin and a search for lower electronic states. A charge counts only if it stays at the defect. Its periodic images are removed by this study's own solution of Komsa and Pasquarello's model, with a Gaussian charge and a fitted dipole between layers of calculated permittivity, lined up at the far atoms. As a check, HSE06 relaxed each state again in a cell of twice the area, without that search. A layer's band edges are calculated apart, in the same functional on a k-mesh, and lined up by the potential at its inner atoms. They are the bulk material's, and lack a thin layer's confinement, though a monolayer's are those of the lone sheet. A crystal's have r²SCAN's shift from spin–orbit coupling, which nothing else has, and a glass's lie in the tails of its bands. No energy has vibrations or temperature.", "known_errors": "Against 10 measured levels of dangling bonds at Si and SiC under SiO₂, HSE06 was 0.58 eV off on average (28% of the gap). That failed our check, as it did no better between like cases than predicting no change. On Si its +1/0 levels were on average 0.31 eV too low (28%), and its 0/−1 levels 0.13 eV too high (12%). On SiC those of a C adatom over a second-layer C, which may not be the measured centre, were 2.01 eV too high (62%). Against 46 measured levels of main-group defects in bulk crystals, placed in the middle of such stacks' channels, HSE06 gave a value for 43, and was 0.13 eV off on average (7% of the gap). That missed our marks, but beat predicting no change between like cases. Against 24 measured levels of transition metals placed likewise, HSE06 was 0.18 eV off on average (13% of the gap). That passed our check. Against 9 measured levels in insulators, which are less surely assigned, HSE06 gave a value for 7, and was 0.54 eV off on average (8% of the insulator's calculated gap), mostly too low. That missed our marks, but beat predicting no change between like cases. Against 36 measured valence offsets at insulators, HSE06 was 0.73 eV off on average (36% of their size), mostly too low. That missed our marks, but beat predicting no change between like cases. HSE06's isotropic hyperfine couplings were a median of 22% from 9 measured ones. That missed our marks, but beat predicting no change between like cases. A 4×4 k-mesh moved r²SCAN's formation energies of seven defects by up to 0.03 eV (about 1%) in a stack on Si that is 12 Å wide, and a Si vacancy's by 0.18 eV (about 5%) in one of 11 Å. The search for forms had one round unless the method says two, and it can miss a lower one, above all in a glass. After one round, a harder search put some charge over 0.1 eV lower in r²SCAN in 18 of 70 random defects, by 0.55 eV on average (19% of those formation energies) and up to 1.3. After two, a third round did so in 8 of 50 others, by 0.47 eV on average (23% of those formation energies) and up to 1.0. A state with fewer than two unpaired electrons had our DFT code's light search for lower electronic states, and its standard one lowered none of 180 such states. In 139 defects, VASP's r²SCAN levels on the same structures differed by 0.02 eV on average (0.8% of the first layer's HSE06 gap).", "notes": ["In HSE06 these atoms have left their sites in the clean stack, by up to 1.5 Å: in charge +2, Zn44. The energies and levels of such a charge include that rearrangement.", "In HSE06's charge +2 the added atom has displaced one of the stack's own, which leaves Zn44 as the interstitial. ", "None of the other charges that were tried gave HSE06 a deep level in that range. This cell can't show a shallow level."], "conventions": "Edges, levels and orbitals count from each functional's own valence edge of amorphous In₃GaZn₂O₈, where that layer comes nearest to the defect. A formation energy has the Fermi level there, and exchanges atoms with hcp Zn. A solid element has its r²SCAN structure, a dense k-mesh, and no spin unless it's Cr, Mn, Fe, Co or Ni. A hybrid's energy for a metal is a doubtful zero, as the program often warned there of an unstable state, and its search lowered Co and Ni by 0.1 to 0.3 eV an atom. Atoms keep their numbers in the clean stack. The near atoms' places count from the defect's centre, with z across the layers. Each is at its periodic image nearest that, so a bond may cross the cell's edge. An IAO charge is an atom's charge in our DFT code's intrinsic atomic orbitals.", "band_edges_eV": {"HSE06": {"amorphous In₃GaZn₂O₈": {"valence": 0.0, "conduction": 2.26}, "amorphous HfO₂": {"valence": 0.02, "conduction": 5.58}}, "HISS": {"amorphous In₃GaZn₂O₈": {"valence": 0.0, "conduction": 3.19}, "amorphous HfO₂": {"valence": 0.02, "conduction": 6.38}}, "TASK": {"amorphous In₃GaZn₂O₈": {"valence": 0.0, "conduction": 2.07}, "amorphous HfO₂": {"valence": -0.16, "conduction": 5.16}}, "r²SCAN": {"amorphous In₃GaZn₂O₈": {"valence": 0.0, "conduction": 1.18}, "amorphous HfO₂": {"valence": -0.08, "conduction": 4.36}}}, "lowest held charges as the Fermi level rises through the gap of amorphous In₃GaZn₂O₈": {"HSE06": ["+2"], "HISS": ["+2"], "TASK": ["+2"], "r²SCAN": ["+2"]}, "charge_states": [{"charge": "+2", "formation_energy_eV": {"HSE06": -5.03, "HISS": -6.23, "r²SCAN": -3.47}, "in_HSE06": {"net_spin_moment_mu_B": 0, "atoms": [{"atom": "Zn261", "bonds_angstrom": {"O186": 1.916, "O110": 1.964, "O67": 1.985, "O231": 2.091}, "bond_angles_degrees": [86.3, 93.0, 101.7, 110.5, 112.0, 141.4], "iao_charge": 1.5}, {"atom": "Zn44", "bonds_angstrom": {"O230": 1.944, "O77": 1.961, "O134": 1.967, "O231": 1.987}, "bond_angles_degrees": [85.3, 88.4, 115.5, 115.6, 124.8, 132.0], "iao_charge": 1.51, "iao_charge_in_the_clean_stack": 1.53}, {"atom": "O110", "bonds_angstrom": {"Zn49": 1.904, "Zn53": 1.956, "Zn261": 1.964, "In13": 2.107}, "bond_angles_degrees": [85.7, 98.8, 101.5, 104.2, 133.5, 139.1], "iao_charge": -1.22, "iao_charge_in_the_clean_stack": -1.21}, {"atom": "O186", "bonds_angstrom": {"Zn261": 1.916, "Hf169": 2.1, "Hf155": 2.102}, "bond_angles_degrees": [101.1, 107.7, 131.3], "iao_charge": -0.93, "iao_charge_in_the_clean_stack": -0.9}, {"atom": "O67", "bonds_angstrom": {"Zn261": 1.985, "Hf152": 2.011, "Hf141": 2.13}, "bond_angles_degrees": [101.8, 106.0, 138.8], "iao_charge": -0.92, "iao_charge_in_the_clean_stack": -0.84}, {"atom": "Hf145", "bonds_angstrom": {"O258": 2.041, "O184": 2.045, "O204": 2.047, "O224": 2.142, "O225": 2.165, "O219": 2.169}, "iao_charge": 1.57, "iao_charge_in_the_clean_stack": 1.57}], "new_bonds_angstrom": {"Zn44–O77": 1.96, "Zn44–O230": 1.94, "O67–Zn261": 1.99, "O110–Zn261": 1.96, "O186–Zn261": 1.92, "O231–Zn261": 2.09}, "broken_bonds_angstrom": {"Zn44–O110": 3.39, "Zn44–O186": 2.97, "O67–Hf145": 2.89}, "largest_move_of_a_host_atom_angstrom": {"within 5 Å": 1.5, "beyond": 0.11}, "included_correction_for_periodic_images_eV": 0.19, "near_atoms_angstrom": {"Zn261": [0.0, 0.0, 0.0], "O186": [-1.11, 1.5, -0.43], "O110": [-0.05, -1.73, 0.93], "O67": [1.26, -0.38, -1.48], "O231": [1.54, 0.51, 1.32], "O94": [-1.28, -0.99, -1.94], "Zn53": [-0.51, -2.49, -0.82], "Zn44": [0.04, 1.37, 2.31], "O98": [-2.79, -1.07, -0.04], "In13": [1.74, -1.57, 2.02], "Hf152": [3.0, 0.3, -0.73], "Hf169": [-2.67, 0.56, -1.48], "O230": [0.37, 2.9, 1.16], "O134": [-1.85, 0.86, 2.52], "Hf155": [0.15, 3.1, -0.95], "O192": [2.17, 2.33, -0.8], "Hf141": [0.12, -0.22, -3.28], "Zn49": [-1.21, -2.71, 2.08], "O204": [0.94, -3.35, -1.63], "O224": [3.8, -0.92, -2.16], "O184": [1.73, -1.42, -3.88], "O77": [0.2, 1.37, 4.26], "Hf145": [2.64, -2.68, -2.56], "O225": [3.45, -3.7, -0.83], "O219": [1.79, -4.23, -3.82], "O258": [4.32, -3.61, -3.23]}}, "change of HSE06's formation energy in a cell of twice the area, eV": -0.1, "higher_forms_without_the_electronic_search": {"r²SCAN": [{"eV_higher": 0.05, "net_spin_moment_mu_B": 0, "new_bonds_angstrom": {"Zn44–O77": 2.09, "Zn44–O230": 1.96, "Zn53–O96": 2.26, "Zn53–O125": 2.1, "O67–Zn261": 2.02, "O94–Zn261": 2.05, "O98–Zn261": 2.25, "O110–Zn261": 1.92, "O186–Zn261": 2.07}, "broken_bonds_angstrom": {"Zn44–O110": 3.36, "Zn44–O186": 2.74, "Zn53–O94": 3.66}}]}}], "charges_tried_and_not_held": {"HSE06": {"+1": "an electron lay in the stack's own empty states, wholly or in part"}, "r²SCAN": {"+1": "an electron lay in the stack's own empty states, wholly or in part", "0": "an electron lay in the stack's own empty states, wholly or in part"}}, "agreement_of_the_functionals": {"formation_energies_of_one_sign": "1 of 1"}, "run_times": ["r²SCAN relaxation in our DFT code, 11 runs (260 to 261 atoms): 135 to 743 s each on 16 vCPUs (AMD EPYC, AMD EPYC 9755, Intel Xeon).", "search of the defect's forms with the learned potential PET-MAD, 2 runs (261 atoms): 403 to 567 s each on 16 vCPUs (AMD EPYC).", "r²SCAN single point with a search for lower states in our DFT code, 2 runs (260 to 261 atoms): 209 to 524 s each on 32 vCPUs (AMD EPYC, Intel Xeon).", "r²SCAN rough single points on the proposed forms in our DFT code, 6 runs (261 atoms): 86 to 496 s each on 16 vCPUs (AMD EPYC, Intel Xeon).", "relaxations with a learned potential, and not DFT, 2 runs (261 atoms): 8 to 14 s each on one shared H100.", "HSE06 relaxation in our DFT code (260 atoms): 35 s on one H200.", "HSE06 single point with a search for lower states in our DFT code (260 atoms): 1,199 s on 32 vCPUs (AMD EPYC).", "HSE06 relaxation in our DFT code, 5 runs (261 to 521 atoms): 34 to 59 s each on one H100.", "HSE06 single point with a search for lower states in our DFT code (261 atoms): 64 s on one H100.", "HISS single point with a search for lower states in our DFT code (261 atoms): 109 s on one H100.", "HISS single point with a search for lower states in our DFT code (260 atoms): 1,479 s on 32 vCPUs (AMD EPYC).", "TASK single point with a search for lower states in our DFT code (261 atoms): 19 s on one H100.", "TASK single point with a search for lower states in our DFT code (260 atoms): 177 s on 32 vCPUs (AMD EPYC).", "r²SCAN relaxation in our DFT code (260 atoms): 24 s on one H100."]}